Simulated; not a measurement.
{"formula": "CoMn2(PO4)3", "space_group": "P-1", "property": "band gap", "method": {"name": "HSE06, without phonons or spin–orbit coupling", "program": "dft", "known_error": "In our tests on 44 magnetic insulators of 3d metals, HSE06 missed the measured gap, mostly an edge of absorption, by 0.7 eV on average, and was usually too wide."}, "notes": ["The least direct gap is taken within one spin.", "HSE06's band edges were sought on its k-mesh, at points where the ground state's bands lie at or near their edges, and where its own levels pointed to a narrower gap. So a place that symmetry doesn't fix is usually taken from those bands, and is only rough.", "Coordinates of k are in the reciprocal axes of the conventional cell.", "The remaining notes are on the crystal's structure and ground state.", "r²SCAN+U can choose the wrong magnetic order, or give one to a crystal that really has none.", "With a U, an order of the d orbitals can distort a crystal far more than it really does."], "caution": "The crystal's structure or ground state is in some doubt; see the notes after the results.", "structure": {"cell": {"a": 8.214, "b": 8.401, "c": 8.422, "alpha": 118.94, "beta": 119.04, "gamma": 90.3}, "sites": [["Co", "1a", 0, 0, 0], ["Co", "1e", 0.5, 0.5, 0], ["Mn", "2i", 0.1381, 0.8545, 0.7119], ["Mn", "2i", 0.3584, 0.6424, 0.2843], ["P", "2i", 0.0474, 0.5451, 0.7972], ["P", "2i", 0.2498, 0.0378, 0.4963], ["P", "2i", 0.4601, 0.2552, 0.2192], ["O", "2i", 0.0263, 0.3929, 0.592], ["O", "2i", 0.0597, 0.7443, 0.8314], ["O", "2i", 0.0872, 0.0574, 0.3169], ["O", "2i", 0.1178, 0.4953, 0.1779], ["O", "2i", 0.1896, 0.0045, 0.6233], ["O", "2i", 0.2502, 0.5672, 0.9867], ["O", "2i", 0.2591, 0.1045, 0.0526], ["O", "2i", 0.3116, 0.8767, 0.3732], ["O", "2i", 0.3829, 0.8115, 0.8169], ["O", "2i", 0.4151, 0.2351, 0.6748], ["O", "2i", 0.4506, 0.4257, 0.1871], ["O", "2i", 0.4908, 0.6789, 0.5545]], "relaxed_in": "r²SCAN+U (U = 2.3 eV on Co and 1.7 eV on Mn)", "starting_structure": "a calculated one from the Materials Project"}, "values": {"band_gap_eV": 2.11, "gap_type": "indirect", "valence_top_at": "zone-boundary point k = (0.5, 0, −0.5)", "conduction_bottom_at": "zone-boundary point k = (0, 0, 0.5)", "least_direct_gap_eV": 2.2, "least_direct_gap_at": "near k = (0, 0, 0.33)", "sizes_of_the_largest_moments_within_atomic_spheres_μB": {"Mn": 3.29, "Co": 2.67}}, "ground_state": {"method": "r²SCAN+U", "program": "dft", "energy_above_hull_meV_per_atom": 34, "band_gap_eV": 0.84, "magnetic_order": "ferrimagnetic", "kind_of_order_is_decided_in_this_method": false}, "notes_on_the_results": {"notes": ["Both edges belong to the minority spin.", "The remaining notes are on the crystal's structure and ground state.", "The crystal's relaxation began in space group R-3c with 36 atoms in the primitive cell, and didn't keep that symmetry.", "The magnetic order is undecided, since the lowest states are too close to rank with confidence."]}, "run_times": {"this_property": ["HSE06 single point with band energies (36 atoms, 3×3×3 k-mesh, bands at 8 k-points, spin-polarised): 4.3 min on 16 vCPUs (AMD EPYC)."]}}